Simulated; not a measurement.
{"title": "the first reaction of F₂ near the Si–Si back bond of (*Si)₂(*SiH)SiH, on Si(100)-(2×1), with one H on each dimer atom (strained by +2%)", "sort": "an etchant's first reaction at a bond", "process": "chemical etching, by neutral molecules or atoms in a vacuum, with no ions, light or solvent", "equation": "the surface + F₂(g) → F (on a further Si46 and a further Si54) + F (on its neighbour Si41), with the surface's Si46–Si54 parted", "notation": "A star marks an atom that is bound to the rest of the solid, a dot a dangling bond, and (g) one molecule or atom in the gas.", "surface": "Si(100)-(2×1), with one H on each dimer atom. The slab was stretched by 2% along both directions of its plane, and its held atoms kept their heights.", "molecules": ["F₂, fluorine"], "method": {"slab": "The slab was cut from the bulk crystal, with 7 atomic layers and an H-capped back. The lowest 2 layers and their H are held. For this record DFT relaxed all but the 32 held atoms of the slab's 80 (Si₅₆H₂₄), in a periodic cell of 11.09 by 11.09 Å at 90° (1.23 nm²) that is 25 Å high. The cell's sides and the held atoms' places were set beforehand, with our DFT code, another plane-wave PAW code.", "dft": "Plane-wave PAW DFT in VASP 6.6.1, with a cutoff of 500 eV, a 2×2 mesh of k-points shifted from Γ by 0.5 and 0.5 of a step, Gaussian smearing of 0.01 eV and a dipole correction. Each gas is one molecule in a box, at the same cutoff. The PAW datasets are VASP's F_GW_new, H_GW and Si, whose projectors are applied in real space on slabs. Structures were converged on r²SCAN+rVV10's own forces, to 0.03 eV/Å unless a doubt says otherwise, by our optimiser, in which a learned potential only chooses the next point. Each energy is then a single point from a fresh start, with its total moment held at a whole number. Where a closed shell on a slab had orbitals that polarise easily, or a narrow gap, a start with opposed moments was tried too, and a triplet if that won, if the gap was narrow or, in r²SCAN+rVV10, if one atom had filled and empty levels close together. A molecule with a small gap was tried at other total moments. Other methods began from r²SCAN+rVV10's moments, and on a slab kept an open shell's total. The lowest state is given, and that search can miss a lower one. The values in HSE06-D3(BJ), rev-vdW-DF2 and RPBE are such single points on r²SCAN+rVV10's structures, and not those methods' own minima or saddles. RPBE has no dispersion term, so can put a state that dispersion binds, as it does a large adsorbed molecule, far too high. Short launches in RPBE start each run, seed its spins, and print the charges of r²SCAN+rVV10's orbitals, which they then hold still. Their energies and forces, of which VASP can warn, aren't used. HSE06's exact exchange is on VASP's coarser grid (PRECFOCK = Fast), which by an estimate puts about 1% of such cases off by 0.02 to 0.05 eV, or over 10% of a small value.", "search": "Paths were searched with the potential PET-MAD (PET-MAD-S 1.6, learned from r²SCAN without spin), with D3(BJ) added. From 5 choices of reacting atoms it relaxed 80 poses with the bonds half made, tried to climb from 16 of them to saddles, and drove the bonds from 10 other starts, and found 10 paths, repeats included. The choices were of these sorts: end on; side on. One of the lowest paths was then tried in DFT. A lower path, or another reaction altogether, may exist. Any barrier between the gas and the path's start wasn't searched for in DFT. Beside those counts, a second search from 40 new starts, with another learned potential, offered DFT no further path. Paths that begin after some other reaction were refused.", "zero_point_terms": "They are harmonic, from the vibrations of 12 atoms at and around the reacting bonds, with all the others held. DFT's are from central differences of 0.03 Å, which soften the turning of an X–H, so that a free H₂'s or HF's reads up to about 200i cm⁻¹. "}, "known_errors": ["Where 17 saddles from the same search were set against experiments, mostly for small molecules on silicon and metals, r²SCAN+rVV10's energy from the gas was off by 0.38 eV on average (70% of their mean size), and too low in 16. Against seven measured activation energies of eliminations from silanes, halodisilanes and germanes in the gas, r²SCAN+rVV10 with zero-point terms was off by 0.18 eV on average (8%), and missed our mark on the changes between like reactions (0.28 eV off, or about 100% of their mean size). On those molecules ωB97M-V (7%) and CCSD(T) (5%) met our marks. The highest step of one atom's removal didn't predict the measured activation energies of eight whole etches of Si and SiO₂, and missed our mark. Three of those, all by halogens or their atoms, had a stage for which no path to a stable product was found, and the other five were off by 0.8 eV on average (about 80%). These checks, and any counts of repeated searches, are from calculations in our DFT code, another code. The quickest 26 of 28 steps that were searched afresh in both codes had the same sort of outcome, though in one a search found only a part of the path. Their r²SCAN+rVV10 barriers and other energies differed by a mean 0.018 eV (under 2%), and by at most 0.05 eV but for two reaction energies (0.13 and 0.28 eV), whose searches probably found different products. The other 2 weren't compared.", "In a random 44 steps with a whole barrier, a harder search from another seed moved that by a mean 0.04 eV (3%), and lowered no highest saddle by over 0.05 eV, but in two it found only a barrier 0.3 or 0.5 eV (5 or 48%) higher. Of eight with a partial or stray path, it lowered one by 1.05 eV (75% of those barriers' mean). Of 11 with no barrier, it gave a saddle in one. ", "Energies are electronic ones, extrapolated to no smearing, with no zero-point, thermal or entropy terms and no spin–orbit coupling. They hold for this slab and coverage, and the slab's size wasn't varied for this case.", "Only this bond was searched, so the etchant may react more easily at another. "], "doubts": ["This is the flat monohydride, whereas a wafer that was last cleaned in HF is rougher and richer in H.", "Some of these results are doubtful; see the notes after them."], "reacting_bonds": {"mechanism_searched": "A search for the cleavage of just this bond found no path from the whole etchant and surface. So this one asked only for one F–F bond's parting beside it, and the equation tells what followed.", "how_the_search_began": "side on", "bonds_to_break": ["F81–F82"], "pairs_that_the_search_drew_together": ["Si49–F81", "Si41–F82"], "bonds_free_to_break_or_stay": ["Si49–Si41"]}, "outcome": "No barrier was found along this path. DFT followed it downhill to the reacted state. It starts 0.07 eV below the reactants apart, with the gas's nearest atom 3.0 Å from one of the surface's.", "values": [{"quantity": "barrier from the path's start to its end", "definition": "No saddle was found, in r²SCAN+rVV10. The other methods didn't test that.", "eV": {"r²SCAN+rVV10": 0.0}}, {"quantity": "reaction energy", "definition": "The energy of the path's end less that of the reactants apart. It's negative where the step releases energy. The product is the minimum in which this path ends, and may not be the lowest.", "eV": {"r²SCAN+rVV10": -5.73, "HSE06-D3(BJ)": -5.48, "rev-vdW-DF2": -5.52, "RPBE": -4.84}, "agreement": "The slab's 3 methods with dispersion agree on the sign, and span 0.25 eV, or 4% of r²SCAN+rVV10's value. RPBE, without dispersion, has the same sign as r²SCAN+rVV10.", "zero_point_term_to_add_eV": {"r²SCAN+rVV10": 0.04}}], "states": {"about": "All of these are r²SCAN+rVV10's, unless a key names another method. An atom's number is its place in the cell, and a bonded neighbour is any atom within about 1.3 times the sum of the covalent radii, which at a saddle can be a mere contact. Energies count from the surface before the step, with any arriving gas far away. Stiff vibrations are the harmonic ones above 1300 cm⁻¹, of the atoms around the reacting bonds alone. A slab's gap and edges are those of the whole thin slab at its k-points, surface states and underside included, so they aren't the material's own. Those points omit Γ, so they can overstate even the slab's gap, and serve only to compare states. Where a molecule has no bound empty level, its LUMO is a state of its box. The dipole is the whole cell's, and is positive where its positive end is on top. Bader's charges are left out where their basins were doubtful, and on a slab with covalent bonds between like atoms, where their signs can mislead. Hirshfeld's are on another scale, and are usually several times smaller. ", "in_order": [{"state": "the surface before the step", "is": "a minimum", "lengths_Å": {"Si49–Si41": 2.38}, "stiff_vibrations_per_cm": [2151, 2154, 2159], "bonded_neighbours_Å": {"Si41": "Si37 2.36, Si50 2.38, Si49 2.38, Si34 2.41", "Si49": "H73 1.49, Si48 2.38, Si41 2.38, Si52 2.42"}, "hirshfeld_charges_e": {"Si41": 0.0, "Si49": 0.07}, "gap_eV": {"r²SCAN+rVV10": 1.65, "HSE06-D3(BJ)": 2.08}, "band_edges_from_the_vacuum_eV": {"r²SCAN+rVV10": {"highest_filled": -5.44, "lowest_empty": -3.79}, "HSE06-D3(BJ)": {"highest_filled": -5.67, "lowest_empty": -3.59}}, "dipole_e_Å": 0.04}, {"state": "the arriving gas", "is": "a molecule of F₂", "lengths_Å": {"F81–F82": 1.4}, "bonded_neighbours_Å": {"F81": "F82 1.40", "F82": "F81 1.40"}, "hirshfeld_charges_e": {"F81": 0.0, "F82": 0.0}, "homo_lumo_gap_eV": {"r²SCAN+rVV10": 4.66, "HSE06-D3(BJ)": 7.13}}, {"state": "the path's start", "is": "no minimum, but the point from which DFT's free relaxation began, as the potential's search placed it", "energy_eV": -0.07, "lengths_Å": {"F81–F82": 1.4, "Si49–F81": 4.24, "Si41–F82": 5.27, "Si49–Si41": 2.38}}, {"state": "the path's end", "is": "a minimum", "energy_eV": -5.73, "lengths_Å": {"F81–F82": 2.81, "Si49–F81": 4.93, "Si41–F82": 1.7, "Si49–Si41": 2.38}, "stiff_vibrations_per_cm": [2137, 2139, 2153], "bonded_neighbours_Å": {"Si41": "F82 1.70, Si50 2.37, Si49 2.38, Si34 2.41, Si37 2.64", "Si49": "H73 1.50, Si48 2.38, Si41 2.38, Si52 2.40", "F81": "Si54 1.75, Si46 1.84", "F82": "Si41 1.70"}, "hirshfeld_charges_e": {"Si41": 0.08, "Si49": 0.06, "F81": -0.07, "F82": -0.24}, "gap_eV": {"r²SCAN+rVV10": 1.27, "HSE06-D3(BJ)": 1.68}, "dipole_e_Å": 0.01, "other_bonds_since_the_reactants": "Si46–F81 and Si54–F81 formed, and Si46–Si54 parted"}]}, "structures": {"about": "Positions in Å of the reacting groups and the atoms that hold them, with the vacuum along +z. The minima and saddles are r²SCAN+rVV10's. The slab is periodic in its plane, so two bonded atoms may be printed a cell apart.", "the path's start": "Si34 2.77 8.31 12.43; Si37 5.54 5.54 12.15; Si41 4.24 6.84 13.64; Si46 1.30 9.79 13.64; Si48 1.47 4.07 13.64; Si49 3.30 5.01 14.83; Si50 6.08 7.78 14.83; Si52 5.01 3.30 14.83; Si54 -0.53 8.84 14.83; H73 2.95 5.36 16.23; F81 2.22 7.64 17.96; F82 3.10 6.92 18.78", "the path's end": "Si34 2.85 8.29 12.38; Si37 5.40 5.68 12.30; Si41 4.03 7.05 14.08; Si46 1.56 9.97 13.44; Si48 1.50 4.07 13.65; Si49 3.31 4.95 14.91; Si50 6.13 7.79 14.90; Si52 5.06 3.31 14.83; Si54 -1.02 8.67 15.08; H73 2.87 5.07 16.34; F81 0.65 9.10 14.79; F82 3.17 7.93 15.26"}, "notes_on_the_results": {"doubts": ["By the path's end, Si46–Si54 parted too. The search didn't ask for that, and the energies include it."]}, "run_times": ["r²SCAN+rVV10 relaxation in VASP, with the learned potential PET-MAD choosing the steps (80 atoms): 465 s on 16 vCPUs (AMD EPYC).", "r²SCAN+rVV10 single point in VASP, after a rough start in RPBE, 7 runs (80 to 82 atoms): 207 to 2,768 s each on 32 vCPUs (AMD EPYC, Intel Xeon).", "search for the step's paths with the learned potential PET-MAD and D3(BJ), 2 runs (82 atoms): 809 to 6,742 s each on 16 vCPUs (AMD EPYC).", "starts for a second search with the learned potential PET-MAD and D3(BJ), 2 runs (82 atoms): 241 to 334 s each on 8 vCPUs (AMD EPYC).", "searches for saddles and their ends with a learned potential, and not DFT, 2 runs (82 atoms): 117 to 394 s each on one shared H100.", "search for the lowest product with the learned potential PET-MAD and D3(BJ) (82 atoms): 243 s on 16 vCPUs (AMD EPYC).", "r²SCAN+rVV10 relaxation in VASP, with the learned potential PET-MAD choosing the steps, 4 runs (80 to 82 atoms): 253 to 381 s each on 32 vCPUs (AMD EPYC).", "r²SCAN+rVV10 relaxation of a molecule in VASP, with the learned potential PET-MAD choosing the steps (2 atoms): 123 s on 8 vCPUs (AMD EPYC).", "r²SCAN+rVV10 single point of a molecule in VASP, after a rough start in RPBE (2 atoms): 95 s on 8 vCPUs (AMD EPYC).", "rev-vdW-DF2 single point of a molecule in VASP, after a rough start in RPBE (2 atoms): 82 s on 8 vCPUs (AMD EPYC).", "RPBE single point of a molecule in VASP, after a rough start in RPBE (2 atoms): 48 s on 8 vCPUs (AMD EPYC).", "HSE06-D3(BJ) single point of a molecule in VASP, after a rough start in RPBE (2 atoms): 30 s on 8 vCPUs (AMD EPYC).", "rev-vdW-DF2 single point in VASP, after a rough start in RPBE, 4 runs (80 to 82 atoms): 189 to 357 s each on 16 vCPUs (AMD EPYC, Intel Xeon).", "RPBE single point in VASP, after a rough start in RPBE, 4 runs (80 to 82 atoms): 120 to 186 s each on 16 vCPUs (AMD EPYC, Intel Xeon).", "HSE06-D3(BJ) single point in VASP, after a rough start in RPBE, 4 runs (80 to 82 atoms): 529 to 1,357 s each on 32 vCPUs (AMD EPYC).", "r²SCAN+rVV10 force constants by finite differences in VASP, 4 runs (80 to 82 atoms): 3,687 to 4,973 s each on 32 vCPUs (AMD EPYC, Intel Xeon).", "r²SCAN+rVV10 force constants by finite differences in VASP (2 atoms): 323 s on 8 vCPUs (AMD EPYC).", "r²SCAN+rVV10 search for saddles and their ends in VASP, with the learned potential PET-MAD choosing the steps (82 atoms): 4,844 s on 32 vCPUs (AMD EPYC).", "search for open lines to the bond with the learned potential PET-MAD and D3(BJ) (82 atoms): 590 s on 16 vCPUs (AMD EPYC).", "r²SCAN+rVV10 search for a direct attack in VASP, with the learned potential PET-MAD choosing the steps (82 atoms): 1,723 s on 32 vCPUs (AMD EPYC).", "search for an intact product with the learned potential PET-MAD and D3(BJ) (82 atoms): 195 s on 16 vCPUs (Intel Xeon)."]}